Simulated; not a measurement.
{"formula": "BaIr2Si2", "space_group": "P2_1/c", "property": "dilute substitutional solute", "of": {"solute": "As"}, "method": {"name": "r²SCAN supercell, relaxed in a fixed cell and corrected for its strain", "program": "dft", "known_error": "In pure non-magnetic metals, plain r²SCAN missed 22 measured heats of solution by 0.13 eV on average and up to 0.5, 32 changes of volume by 0.6 Å³ and up to 3.8, with transition metals' the worst, and 18 bindings with a vacancy by 0.07 eV and up to 0.2, and all three heats at saturation were 0.3 to 0.7 eV too high; no compound was checked."}, "notes": ["One atom of As took the place of one of Si or Ir or Ba in a supercell of 60 atoms that repeats every 10.2 Å, and the atoms were relaxed in the fixed cell. Each of five unlike sites was calculated.", "An element's sites are numbered in the order in which the structure lists them.", "The values leave out spin–orbit coupling."], "structure": {"cell": {"a": 7.922, "b": 6.726, "c": 7.725, "beta": 91.83}, "sites": [["Ba", "4e", 0.2345, 0.1175, 0.497], ["Ir", "4e", 0.1377, 0.6671, 0.6705], ["Ir", "4e", 0.3788, 0.6046, 0.3858], ["Si", "4e", 0.0736, 0.5801, 0.3718], ["Si", "4e", 0.4366, 0.6489, 0.6864]], "relaxed_in": "r²SCAN", "starting_structure": "a calculated one from the Materials Project"}, "values": {"replaces": "Si", "site": ["Si", "4e", 0.0736, 0.5801, 0.3718], "heat_of_solution_from_its_element_eV": -1.35, "chemical_potential_of_the_replaced_atom_for_that_heat_from_its_element_eV": -1.85, "heat_of_solution_at_saturation_eV": 0.14, "change_of_volume_Å3_per_solute_atom": 2.7}, "ground_state": {"method": "r²SCAN", "program": "dft", "energy_above_hull_meV_per_atom": 0, "magnetic_order": "none"}, "notes_on_the_results": {"notes": ["Its heat of solution on Si1 is −1.35 eV, counted from black As (space group Cmce, not its usual form), so dissolving it gives off heat. That is for the growth of the host that favours the solute most, with a chemical potential, counted from the element at 0 K, of −1.85 eV for Si, in equilibrium with solid BaIr₂ (structure by analogy). The heat would be −1.28 eV on Si2, 0.42 eV on Ir1, 1.16 eV on Ir2 and 1.77 eV on Ba, in the growth that favours each. So those differences needn't be site preferences. The As prefers the site of Si1 to that of Ir1 by 3.07 eV where the host is grown poorest in Si, the site of Si1 to that of Ir1 by 0.18 eV where it is poorest in Ir, and the site of Si1 to that of Ir1 by 1.37 eV where it is poorest in Ba. At saturation the heat on Si1 is 0.14 eV, with chemical potentials, counted from the elements at 0 K, of −1.20 eV for As and −1.56 eV for Si, in equilibrium with solid Ba₅As₄ (structure by analogy), solid Ir₃Si₂ (structure by analogy) and solid BaIrAs (structure by analogy). That heat depends on how stable solid Ba₅As₄, solid Ir₃Si₂ and solid BaIrAs really are, for which only a predicted structure was used. The higher the heat at saturation, the less dissolves.", "With the As on Si1, relaxing moves the nearest atoms: 4 Ir by 0.03 Å outwards on average; 1 Si by 0.07 Å outwards. The As ends 0.05 Å off the site, and as nearest neighbours has 4 Ir at 2.40 to 2.46 Å and 1 Si at 2.67 Å. By the cell's stress and the host's bulk modulus, each atom of As would swell the crystal by 2.7 Å³, or 13% of a mean atom's volume. This state has no moments, and no run started with one on the solute.", "On Si2 the As would change the volume by +2.4 Å³, and has 4 Ir at 2.37 to 2.43 Å. On Ir1 it would change the volume by +8.8 Å³, and has 4 Si at 2.37 to 2.58 Å. On Ir2 it would change the volume by +10.4 Å³, and has 4 Si at 2.35 to 2.60 Å. On Ba it would change the volume by −3.6 Å³, ends 1.09 Å off the site, and has 3 Ir at 2.54 to 2.64 Å and 2 Si at 2.79 to 3.05 Å.", "No site between the atoms was calculated. Each cell was relaxed again after the As had been pushed 0.3 Å off its place, so that no symmetry could hold it. That gained no more than 0.02 eV. A lower form may still have been missed. Zero-point motion and the entropy of vibrations are left out."]}, "run_times": {"this_property": ["Choice of a supercell: 2 s on 16 vCPUs (Intel Xeon).", "r²SCAN single point, 13 runs: from 54 s (20 atoms, 432 k-points) to 5.4 min (60 atoms, 144 k-points) on 16 vCPUs (AMD EPYC), summing to 32 min.", "r²SCAN relaxation in a fixed cell, 15 runs (60 atoms, 18 k-points): from 52 s (4 steps) to 99 s (9 steps) on 16 vCPUs (AMD EPYC), summing to 18 min.", "Together these used 13 vCPU-hours.", "Its runs, timed or not, include those on the perfect crystal, but not any shared ones behind its elements' energies and its competing phases."]}}